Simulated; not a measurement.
{"formula": "Sr2AgIn2", "space_group": "C2/m", "property": "plasma frequency and Fermi velocity", "method": {"name": "r²SCAN", "program": "The DFT code and BoltzTraP2 26.3.1", "known_error": "In our tests on 28 metals, its plasma frequencies missed the measured ones by 13% in the median and were mostly too high, most of all in the magnets Fe and FeSn, at 1.7 and 2.6 times the measured."}, "notes": ["BoltzTraP2 interpolated the bands from 1593 irreducible k-points. The sums over the Fermi surface are at 300 K, without spin–orbit coupling. The plasma frequency is Drude's, unscreened. All electrons are taken to have one mean free path λ, which isn't calculated. Correlations that make electrons heavier are left out."], "values": {"plasma_frequency_eV": 2.63, "rms_fermi_velocity_1e5_m_per_s": 3.86, "resistivity_times_mean_free_path_1e-16_ohm_m2": 29.7, "lowest_plasma_frequency_eV": 1.84, "highest_plasma_frequency_eV": 3.45, "resistivity_times_mean_free_path_along_best_axis_1e-16_ohm_m2": 18.4, "resistivity_times_mean_free_path_along_worst_axis_1e-16_ohm_m2": 52.1}, "structure": {"cell": {"a": 11.538, "b": 4.985, "c": 12.161, "beta": 117.65}, "sites": [["Sr", "4i", 0.0136, 0, 0.3334], ["Sr", "4i", 0.1947, 0, 0.1133], ["Ag", "4i", 0.2758, 0, 0.651], ["In", "4i", 0.3525, 0, 0.4385], ["In", "4i", 0.4903, 0, 0.115]], "relaxed_in": "r²SCAN", "starting_structure": "a calculated one from the Alexandria database"}, "ground_state": {"method": "r²SCAN", "program": "dft", "energy_above_hull_meV_per_atom": 36, "magnetic_order": "none"}, "notes_on_the_results": {"notes": ["The plasma frequency is 3.45 eV along b, 2.33 at 3° from [101] and 1.84 at 6° from [10−1], with a root mean square of 2.63. On their own k-mesh, these sums have 0.55 states per eV and atom at the Fermi level.", "The resistivity times λ is 18.4 × 10⁻¹⁶ Ω m² along b, 36.6 at 18° from the normal to the ab plane and 52.1 at 18° from a, with a harmonic mean of 29.7."]}, "run_times": {"this_property": ["r²SCAN single point with band energies, 7 runs (10 atoms, 192 k-points): from 14 s (bands at 82 k-points) to 61 s (bands at 1,593 k-points) on 16 vCPUs (AMD EPYC), summing to 3.8 min.", "BoltzTraP2, band interpolation and Boltzmann transport, 4 runs (10 atoms, 7 bands): from 3 s (82 irreducible k-points) to 11 s (1,593 irreducible k-points) on 4 vCPUs (AMD EPYC), summing to 23 s.", "Together these used 62 vCPU-minutes."]}}